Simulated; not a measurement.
{"formula": "Ba3InGaSn2", "space_group": "Imm2", "property": "surface energy and work function", "of": {"face": "(1 0 1)", "terminations": ["Ga, with In at 0.57 Å beneath it as cut", "Ba, with Sn at 0.82 Å, Ba at 1.47 Å, Sn at 2.08 Å, Ba at 2.91 Å and In at 3.47 Å beneath it as cut"]}, "method": {"name": "r²SCAN on a slab", "program": "dft", "known_error": "In our r²SCAN tests, work functions were 0.2 eV too low on average and up to 0.7 (37 faces of 16 crystals), and five elements' mean surface energies within 21% of measurement; compounds' are untested."}, "notes": ["The surface stress is rough: in our test on one face of a metal, it went from 0.8 to 1.9 N/m with the mesh and the thickness.", "The cut breaks 7.1 Ba–Ba (4.39 to 4.54 Å), 7.1 Ba–Ga (3.57 to 3.75 Å), 7.1 Ba–Sn (3.63 Å), 3.5 Ba–In (3.75 Å), 1.8 Ga–Sn (2.78 Å) and 1.8 In–Sn (2.89 Å) bonds per nm², for the two new faces together.", "The slab's two sides differ, so its energy and stress are their means, and any pair of numbers is in the order of the terminations.", "The slab is bare and stoichiometric. A learned potential (PET-OMat) chose its cut and starting positions, from which r²SCAN relaxed it, with its middle held. A reconstruction may have been missed, and no other thickness was tried.", "The values leave out spin–orbit coupling."], "structure": {"cell": {"a": 4.677, "b": 5.259, "c": 20.936}, "sites": [["Ba", "2a", 0, 0, 0], ["Ba", "2a", 0, 0, 0.3634], ["Ba", "2b", 0, 0.5, 0.6776], ["In", "2b", 0, 0.5, 0.24], ["Ga", "2b", 0, 0.5, 0.1152], ["Sn", "2a", 0, 0, 0.5435], ["Sn", "2a", 0, 0, 0.8207]], "relaxed_in": "r²SCAN", "starting_structure": "a calculated one from the Open Quantum Materials Database", "slab": {"atoms": 21, "thickness_A": 13.7, "surface_cell": {"a": 5.26, "b": 11.04, "gamma": 103.8}}}, "values": {"mean_surface_energy_J_per_m2": 0.69, "work_function_eV": [3.58, 2.39], "mean_tensile_surface_stress_averaged_over_directions_N_per_m": 0.7, "outer_atoms_move_out_from_slab_middle_A": [{"Ga": -0.65}, {"Ba": -0.29}]}, "ground_state": {"method": "r²SCAN", "program": "dft", "energy_above_hull_meV_per_atom": 15, "magnetic_order": "none"}, "notes_on_the_results": {"notes": ["Another cut of this face gives 0.68 J/m², as the mean of its two sides."]}, "run_times": {"this_property": ["The learned potential PET-OMat, first guess at the structure, which DFT may not use (7 atoms): 9 s on 4 vCPUs (AMD EPYC).", "The learned potential PET-OMat, screening and relaxations of candidate slabs, 3 runs (at most 112 atoms): from 50 s (1 face) to 2.2 min (13 faces) on 16 vCPUs (AMD EPYC), summing to 4.0 min.", "r²SCAN relaxation in a fixed cell, 5 runs (cell with vacuum): from 54 s (14 atoms, 56 k-points, 5 steps) to 2.4 min (21 atoms, 32 k-points, 6 steps) on 16 vCPUs (Intel Xeon), summing to 8.6 min.", "r²SCAN single point, 8 runs: from 19 s (14 atoms, 132 k-points, cell with vacuum) to 2.4 min (21 atoms, 60 k-points, cell with vacuum) on 16 vCPUs, summing to 13 min.", "Together these used 6.7 vCPU-hours.", "These runs were for 5 cuts of its faces together."]}}